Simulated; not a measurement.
{"formula": "Cr3RhN", "space_group": "Pm-3m", "property": "surface energy and work function", "of": {"face": "(1 1 1)", "termination": "half a plane of N, with Cr3Rh at 1.14 Å beneath it as cut"}, "method": {"name": "r²SCAN on a slab", "program": "dft", "known_error": "In our r²SCAN tests on four faces of Fe and Ni, work functions were 0.25 to 1.0 eV too low, and Fe's mean surface energy matched measurement; other magnets' are untested."}, "notes": ["The slab was started in the crystal's magnetic order, and no other was tried at the face.", "The surface stress is rough: in our test on one face of a metal, it went from 0.8 to 1.9 N/m with the mesh and the thickness.", "The moments are sizes, for each element's outermost atoms, however deep those lie. Each is within a sphere whose radius is about 0.4 of its atom's shortest bond, so a change in that bond at the face changes the value by that alone.", "The cut leaves half of one plane on each side, and a face that ends in a whole plane can have very different values.", "The cut breaks 22.7 Cr–Cr (2.74 to 2.81 Å), 22.7 Cr–Rh (2.74 to 2.81 Å) and 11.3 Cr–N (1.96 Å) bonds per nm², for the two new faces together.", "The slab is bare and stoichiometric. A learned potential (PET-OMat) chose its cut and starting positions, from which r²SCAN relaxed it. A reconstruction may have been missed, and no other thickness was tried.", "The remaining notes are on the crystal's structure and ground state.", "A non-collinear magnetic order, of which none was calculated, may be lower.", "r²SCAN can give a metal moments that are too large, or that the real one lacks, and can choose the wrong order.", "r²SCAN puts the magnetic metals Cr, Fe and Co too low in energy beside many of their compounds, so this crystal's energy above the hull may be too high."], "caution": "The crystal's structure or ground state is in some doubt; see the notes after the results.", "values": {"surface_energy_J_per_m2": 2.21, "work_function_eV": 4.88, "tensile_surface_stress_averaged_over_directions_N_per_m": 1.2, "outer_atoms_move_out_from_slab_middle_A": {"N": -0.19}, "moment_within_spheres_of_topmost_atoms_μB": {"Cr": {"least": 1.99, "greatest": 2.88}}, "their_moment_within_spheres_in_the_crystal_μB": {"Cr": 2.32}}, "structure": {"cell": {"a": 3.927}, "sites": [["Cr", "3c", 0, 0.5, 0.5], ["Rh", "1a", 0, 0, 0], ["N", "1b", 0.5, 0.5, 0.5]], "relaxed_in": "r²SCAN", "starting_structure": "a calculated one from the Materials Project", "slab": {"atoms": 60, "thickness_A": 13.7, "surface_cell": {"a": 5.48, "b": 9.66, "gamma": 88.3}}}, "ground_state": {"method": "r²SCAN", "program": "dft", "energy_above_hull_meV_per_atom": 69, "magnetic_order": "antiferromagnetic"}, "notes_on_the_results": {"notes": ["Another cut of this face gives 2.2 J/m², as the mean of its two sides.", "The remaining notes are on the crystal's structure and ground state.", "In its magnetic order, a distortion strains the crystal by up to 2.6%, which is averaged out in the structure that is given."]}, "run_times": {"this_property": ["The learned potential PET-OMat, first guess at the structure, which DFT may not use (10 atoms): 8 s on 4 vCPUs (AMD EPYC).", "The learned potential PET-OMat, screening and relaxations of candidate slabs, 3 runs (at most 96 atoms): from 51 s (1 face) to 4.1 min (7 faces) on 16 vCPUs (AMD EPYC), summing to 5.9 min.", "r²SCAN relaxation in a fixed cell, 5 runs (spin-polarised, cell with vacuum): from 63 s (30 atoms, 49 k-points, 6 steps) to 9.3 min (60 atoms, 28 k-points, 9 steps) on 16 vCPUs (AMD EPYC), summing to 17 min.", "r²SCAN single point, 9 runs (spin-polarised): from 28 s (10 atoms, 1,500 k-points) to 5.7 min (60 atoms, 60 k-points, cell with vacuum) on 16 vCPUs (AMD EPYC), summing to 20 min.", "Together these used 11 vCPU-hours.", "These runs were for 5 cuts of its faces together."]}}